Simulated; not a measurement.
{"formula": "Ir3Ge2", "space_group": "Cmcm", "property": "electric field gradients and quadrupole couplings", "method": {"name": "r²SCAN", "program": "dft", "known_error": "These runs use's own PAW data, which differ from the ground state's."}, "notes": ["The gradients are for atoms at rest. Vzz is the tensor's principal value of largest size. A coupling is the size of eQVzz/h, for the isotope's tabulated quadrupole moment Q (Stone, IAEA, INDC(NDS)-0833, 2021). A site's number counts its element's sites in the structure's order.", "Spin–orbit coupling is left out, which can move the gradients at and beside Ir. In our tests it moved some heavy elements' by next to nothing, and Bi's in Bi₂Se₃ by over half."], "caution": "Some of these results are doubtful; see the notes after them.", "structure": {"cell": {"a": 3.032, "b": 12.616, "c": 7.791}, "sites": [["Ir", "4c", 0, 0.4633, 0.25], ["Ir", "8f", 0, 0.3442, 0.5642], ["Ge", "4a", 0, 0, 0], ["Ge", "4c", 0, 0.2689, 0.25]], "relaxed_in": "r²SCAN", "starting_structure": "a calculated one from the Alexandria database"}, "values": {"sites": {"Ir1": {"Vzz_1e21_V_per_m2": 12.1, "asymmetry": 0.94, "Vzz_axis": "along a", "isotope": "191Ir", "quadrupole_coupling_size_MHz": 238, "highest_NQR_line_MHz": 135}, "Ir2": {"Vzz_1e21_V_per_m2": -7.31, "asymmetry": 0.94, "Vzz_axis": "towards a neighbouring Ge", "isotope": "191Ir", "quadrupole_coupling_size_MHz": 144, "highest_NQR_line_MHz": 82.0}, "Ge1": {"Vzz_1e21_V_per_m2": 3.28, "asymmetry": 0.77, "isotope": "73Ge", "quadrupole_coupling_size_MHz": 15.6, "highest_NQR_line_MHz": 2.47}, "Ge2": {"Vzz_1e21_V_per_m2": 9.63, "asymmetry": 0.53, "isotope": "73Ge", "quadrupole_coupling_size_MHz": 45.7, "highest_NQR_line_MHz": 7.43}}}, "ground_state": {"method": "r²SCAN", "program": "dft", "energy_above_hull_meV_per_atom": 82, "magnetic_order": "none"}, "notes_on_the_results": {"notes": ["By Löwdin's projections in the DFT code, Ir1's d orbitals hold 8.06 electrons, and dxy + dx²−y² − (dxz + dyz)/2 − dz² is −0.11, with z along the axis of Vzz; Ir2's d orbitals hold 8.07 electrons, and dxy + dx²−y² − (dxz + dyz)/2 − dz² is −0.08, with z along the axis of Vzz. These counts move charge from anions to cations, so they compare only between sites with like neighbours, and to about 0.03 electron. A positive imbalance makes Vzz more positive, but uneven p orbitals, which aren't counted, often outweigh it.", "The gradient at Ir1 and Ir2 is less sure than the known error says.", "At Ge1 and Ge2, a coarser mesh of k-points may change the gradient by up to a quarter, or by 0.04 × 10²¹ V/m² where it is small.", "Where the asymmetry is near 1, Vzz's sign and axis say little."]}, "run_times": {"this_property": ["r²SCAN single point with electric field gradients (10 atoms, 2,916 k-points): 46 s on 16 vCPUs (Intel Xeon).", "r²SCAN single point with electric field gradients on a coarser k-mesh as a check (10 atoms, 1,176 k-points): 81 s on 4 vCPUs (Intel Xeon).", "r²SCAN single point (10 atoms, 640 k-points): 36 s on 4 vCPUs (AMD EPYC).", "Together these used 20 vCPU-minutes."]}}